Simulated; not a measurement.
{"formula": "CsNa5Sb2", "space_group": "Immm", "property": "band gap", "method": {"name": "HSE06, without phonons or spin–orbit coupling, but for the values that name the coupling", "program": "dft", "known_error": "In our tests on 27 semiconductors to which it gave under 1 eV, HSE06 missed the measured gap by 0.2 eV on average."}, "notes": ["The change that spin–orbit coupling makes to the gap is from HSE06 made self-consistent with it.", "In our tests on 16 gaps under 4 eV, HSE06 with the coupling was 0.2 eV narrower than measured on average, and it can be 1 eV narrower in an ionic crystal."], "values": {"band_gap_eV": 0.65, "gap_type": "direct", "valence_top_at": "Γ", "conduction_bottom_at": "Γ", "least_direct_gap_eV": 0.65, "band_gap_with_spin_orbit_eV": 0.5, "least_direct_gap_with_spin_orbit_eV": 0.5}, "structure": {"cell": {"a": 5.303, "b": 9.389, "c": 12.23}, "sites": [["Cs", "2a", 0, 0, 0], ["Na", "2d", 0.5, 0, 0.5], ["Na", "8l", 0, 0.1751, 0.3026], ["Sb", "4j", 0.5, 0, 0.2557]], "relaxed_in": "r²SCAN+rVV10", "starting_structure": "a calculated one from the Alexandria database"}, "ground_state": {"method": "r²SCAN+rVV10", "program": "dft", "energy_above_hull_meV_per_atom": 48, "band_gap_eV": 0.48, "band_gap_with_spin_orbit_eV": 0.36, "magnetic_order": "none"}, "run_times": {"this_property": ["HSE06 single point with band energies, 2 runs (8 atoms): 10 s (45 k-points, bands at 6 k-points) and 11 s (16 k-points, bands at 1 k-point) on 16 vCPUs.", "HSE06+SOC single point with band energies (8 atoms, 16 k-points, bands at 1 k-point): 36 s on 16 vCPUs (Intel Xeon).", "Together these used 15 vCPU-minutes."]}}